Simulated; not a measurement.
{"title": "Solution and diffusion of B in amorphous TiSi", "host": "amorphous TiSi", "guest": "B", "method": "Plane-wave PAW DFT in VASP 6.6.1, as means over periodic cells of 100 to 120 atoms that learned potentials quenched. The learned potential PET-MAD-S 1.6 mapped the guest's sites and hops. r²SCAN chose among them, and relaxed the lowest site and the highest saddle. PBEsol and RPBE are single points on those structures, scaled to their own volumes of the host, and may themselves prefer others. The searches, relaxations and vibrations used 400 eV, the k-point (¼, ¼, ¼), Gaussian smearing of 0.15 eV and, for most elements, cheaper PAW files. The final single points used 500 eV, a shifted 2×2×2 mesh and smearing of 0.1 eV, extrapolated to none, with the files B_GW, Si, Ti_sv. Atoms were moved without spin. r²SCAN's final run was repeated from starting moments for the glass alone, and for another structure if that or a rough test of its own gained over 0.01 eV. The lower counts, and the other methods have no spin. r²SCAN favours moments, so a few μB in a cell needn't mean that the real glass is magnetic. The potential's own forces on the glass alone were subtracted from it, and we added weak springs against the glass's rearrangements, which it puts too low. Sites and tops were ranked by DFT's single points, less the potential's estimate of their further relaxation, and it also chose the steps of DFT's relaxations. The highest saddle was converged on DFT's forces, has a negative curvature along its mode, and was relaxed to both sides. The energies of the other sites and tops are r²SCAN's single points at structures that the potential relaxed, and so are too high, and can lie over the converged saddle. The chain's neighbours and jumps are all the potential's, and its sample of places is spread evenly over the potential's ranking.", "lab_check": "This sort of case hasn't been checked against measurements. For H in metallic glasses, the same calculation mostly gave barriers that were too high, by 30 to 80%, and too low a D.", "known_errors": "Six cells with H, O or F were repeated in r²SCAN in four ways: on a 3×3×3 mesh, at 600 eV with more exact PAW files, relaxed on the final settings, and in a second program (our DFT code). The activation energy of diffusion moved by at most 0.08 eV or 6%, and the solution energy by at most 0.03 eV or 14% for H, and 0.11 eV or 3% for O and F. The search can err by more. A harder map, from another seed, changed neither energy in three cells with H. In six with O or F it left the solution energy alone, and changed the activation energy by −7 to +3%, or once by −13% through a fall of the glass's own. In three with Cl it moved the solution energy by −0.9 to +0.2 eV (up to 70%), and the activation energy by −8 to +39%. Relaxing four more sites in DFT gave a lower total energy in 2 of 12 cells with O or F, by 8 and 24% of the activation energy, perhaps through falls of the glass's own. No other guest had these tests. They came before a further search, with the guest in each host atom's place, which a cell names if it had it. Between the cells of one glass, the activation energy of diffusion has a standard deviation of about 15%. The solution energy's is 0.06 eV for H in alloys and 0.2 eV in nitrides and carbides (of a typical 0.4 eV), 0.2 to 0.3 eV for N, O and F (about 10%), 0.3 to 0.4 eV for B, C and Cl (35 to 50%), and 0.2, 0.45 and 0.7 eV for He, S and Ar (about 20%). Br's is 0.7 eV, as large as its typical value. A smaller difference between two hosts may be chance.", "the_host": {"cells": "3 periodic cells with no surface, chosen from four or five for a low energy and no strong Bragg peak, though so small a cell can be partly ordered or demixed. Learned potentials quenched them from the melt (NEP89, under 1 GPa, at about 2, 10 and 30 K/ps). The learned PET-MAD-S 1.6 annealed each briefly and kept whichever of 450 or more local disturbances, swaps of unlike atoms among them, lowered it, and r²SCAN relaxed it to about zero stress, in our DFT code, which also gave its density and modulus. Such a glass can still settle further, and a deposited film can be more porous, less pure or crystalline.", "atoms_in_a_cell": {"Si": 54, "Ti": 54}, "density_g_cm3": 4.21, "rough_bulk_modulus_GPa": 140.0}, "definitions": "The guest is one added, neutral atom in a cell of fixed size. No atom is taken out, so a slow reaction with the film could end lower. Its solution energy is that of the lowest site found, over the glass and one atom's share of α-rhombohedral B, in the same method. The activation energy of permeation is that of the highest saddle on the lowest chain of hops found that repeats without end, in whichever direction is easiest, from the same zero, and can be negative. That of diffusion is the difference of the two. Both are for a dilute guest that has found the lowest site, with no pores, surfaces or other guests, and none of the three includes vibrations. A chain restores the glass once in each period, so any easier way that leaves it changed, as by trading places with its atoms, is missed. Sites at which the potential shows that the glass has had a fall of its own aren't used. Where DFT still finds that the glass's moves at the site or the saddle lower it without the guest, that energy counts from the lower glass. The guest's own damage can hide such a fall, and none is taken out of the total energies of the chain and the other places. Vibrations are the guest's own, harmonic, with the host held, and at the saddle the two highest count. All three can be real there, since the unstable mode also moves the host. A zero-point term is to be added to its energy. D can be off by several orders of magnitude, and by most when cold. It's the chain's mean squared jump times the quantum harmonic rate from the lowest site over the highest saddle, with no tunnelling, no other sites filled and no other saddles. Its mean over the cells is geometric. A partial volume comes from the rise in pressure and the host's rough bulk modulus, and so does the estimated change at a relaxed volume, which isn't included in any value. Neighbours are at most 15% farther than the nearest atom, or 28% once each distance is divided by the sum of the two covalent radii. atoms_near gives the x, y and z from the guest, in Å, of the atoms within 3.4 Å. Charges are Bader's.", "means_over_the_cells": {"solution_energy_eV": {"r²SCAN": -0.75, "PBEsol": -0.79, "RPBE": -0.65}, "activation_energy_of_permeation_eV": {"r²SCAN": 1.4, "PBEsol": 1.38, "RPBE": 1.29}, "activation_energy_of_diffusion_eV": {"r²SCAN": 2.14, "PBEsol": 2.17, "RPBE": 1.94}, "zero-point_terms_eV": {"r²SCAN": {"activation_energy_of_diffusion": -0.02}}, "log10_of_D_in_m²_per_s": {"25 °C": {"r²SCAN": -42.8, "PBEsol": -43.3, "RPBE": -39.4, "spread": 3.9}, "100 °C": {"r²SCAN": -35.5, "PBEsol": -35.9, "RPBE": -32.8, "spread": 3.1}, "400 °C": {"r²SCAN": -22.6, "PBEsol": -22.8, "RPBE": -21.1, "spread": 1.7}}}, "methods_agree_on_the_sign_of": {"solution_energy": true, "activation_energy_of_permeation": true}, "methods'_spread_as_a_%_of_the_activation_energy_of_diffusion": 11, "by_cell": {"cell 1": {"search": "On the potential, 220 starts, 100 shakes of the lower sites and 634 rough paths gave sites at 154 places over 1 Å apart, and 108 saddles. No saddles were found to join 10 of the paths that were refined, which count by their highest points. In its further search for the lowest site, 540 starts had the guest in a host atom's place, and that atom in a hole beside it.", "solution_energy_eV": {"r²SCAN": -0.76, "PBEsol": -0.8, "RPBE": -0.69}, "activation_energy_of_permeation_eV": {"r²SCAN": 1.44, "PBEsol": 1.33, "RPBE": 1.3}, "activation_energy_of_diffusion_eV": {"r²SCAN": 2.2, "PBEsol": 2.13, "RPBE": 1.99}, "r²SCAN": {"lowest_site": {"neighbours_Å": "Si 2.06, Si 2.08, Ti 2.19, Ti 2.26, Ti 2.27, Ti 2.37, Ti 2.38", "charge_e": -1.92, "cell's_moment_μB": {"with_the_guest": 0.0, "glass_alone": 0.0}, "wavenumbers_per_cm": "490, 550, 633", "partial_volume_Å³": 4.3, "estimated_change_at_a_relaxed_volume_eV": -0.01, "host's_largest_move_Å": "Ti 0.33", "without_the_guest": "the glass relaxes back", "atoms_near": "Si 0.18 1.59 -1.30; Si -0.85 -0.24 1.88; Ti 2.19 0.08 -0.10; Ti -2.23 -0.21 -0.30; Ti 0.22 -2.21 0.44; Ti 0.20 2.05 1.17; Ti 0.36 -0.80 -2.21; Si 1.76 0.21 2.47; Si -2.14 2.45 -0.20; Si -1.72 -2.51 -1.35"}, "highest_saddle": {"neighbours_Å": "Si 1.93, Si 2.01, Ti 2.27, Ti 2.38, Ti 2.42, Ti 2.58, Ti 2.85", "charge_e": -1.84, "cell's_moment_μB": {"with_the_guest": 0.0, "glass_alone": 0.0}, "wavenumbers_per_cm": "277, 435, 727", "partial_volume_Å³": 6.4, "estimated_change_at_a_relaxed_volume_eV": -0.02, "host's_largest_move_Å": "Si 0.94", "without_the_guest": "the glass relaxes back", "atoms_near": "Si -1.50 1.14 0.40; Si 1.82 0.22 0.83; Ti 1.49 -0.13 -1.70; Ti 0.13 -1.72 1.65; Ti -1.22 -0.46 -2.04; Ti 0.29 2.51 -0.52; Si 0.11 -2.59 -0.95; Ti -2.60 -1.08 0.39; Ti 0.15 1.45 2.62; Si -1.84 -0.17 2.62"}, "total_energies_over_the_lowest_site's_on_the_searches'_settings_eV": {"an_even_sample_of_the_places": [["2 Si, 5 Ti", 1.0], ["2 Si, 5 Ti", 1.17], ["4 Si, 3 Ti", 1.05], ["2 Si, 5 Ti", 1.38], ["2 Si, 5 Ti", 1.46], ["2 Si, 5 Ti", 1.62], ["2 Si, 4 Ti", 1.7], ["2 Si, 6 Ti", 2.11], ["2 Si, 4 Ti", 2.32], ["3 Si, 4 Ti", 3.08]], "one_period_of_the_chain": [{"from": "3 Si, 4 Ti", "site_eV": 1.49, "jump_Å": 2.3, "through": "2 Si, 4 Ti", "converged_saddle_eV": 2.16}, {"from": "2 Si, 5 Ti", "site_eV": 1.31, "jump_Å": 1.9, "through": "2 Si, 4 Ti", "rough_path's_top_eV": 1.6}, {"from": "2 Si, 5 Ti", "site_eV": 1.05, "jump_Å": 0.0, "through": "2 Si, 5 Ti", "top_eV": 1.04}, {"from": "2 Si, 5 Ti", "site_eV": 1.04, "jump_Å": 1.7, "through": "2 Si, 3 Ti", "top_eV": 2.19}, {"from": "3 Si, 5 Ti", "site_eV": 1.59, "jump_Å": 2.0, "through": "3 Si, 3 Ti", "top_eV": 2.07}, {"from": "4 Si, 4 Ti", "site_eV": 1.13, "jump_Å": 1.0, "through": "3 Si, 3 Ti", "top_eV": 1.3}, {"from": "4 Si, 3 Ti", "site_eV": 1.2, "jump_Å": 2.1, "through": "3 Si, 2 Ti", "top_eV": 2.04}, {"from": "3 Si, 5 Ti", "site_eV": 0.81, "jump_Å": 1.7, "through": "1 Si, 4 Ti", "top_eV": 1.89}, {"from": "2 Si, 4 Ti", "site_eV": 1.68, "jump_Å": 0.9, "through": "2 Si, 3 Ti", "top_eV": 1.68}, {"from": "2 Si, 5 Ti", "site_eV": 1.4, "jump_Å": 1.8, "through": "3 Si, 4 Ti", "top_eV": 1.96}, {"from": "3 Si, 4 Ti", "site_eV": 1.24, "jump_Å": 1.2, "through": "3 Si, 3 Ti", "top_eV": 1.68}, {"from": "4 Si, 3 Ti", "site_eV": 1.38, "jump_Å": 1.8, "through": "3 Si, 3 Ti", "top_eV": 1.44}, {"from": "3 Si, 4 Ti", "site_eV": 0.99, "jump_Å": 1.4, "through": "3 Si, 3 Ti", "top_eV": 1.45}, {"from": "3 Si, 4 Ti", "site_eV": 1.25, "jump_Å": 0.7, "through": "4 Si, 3 Ti", "top_eV": 1.23}, {"from": "4 Si, 3 Ti", "site_eV": 1.05, "jump_Å": 1.1, "through": "4 Si, 2 Ti", "top_eV": 2.16}, {"from": "4 Si, 3 Ti", "site_eV": 2.2, "jump_Å": 1.5, "through": "3 Si, 3 Ti", "top_eV": 2.2}, {"from": "4 Si, 3 Ti", "site_eV": 1.3, "jump_Å": 1.7, "through": "3 Si, 2 Ti", "top_eV": 2.08}, {"from": "3 Si, 3 Ti", "site_eV": 1.67, "jump_Å": 1.6, "through": "2 Si, 3 Ti", "top_eV": 1.77}, {"from": "3 Si, 4 Ti", "site_eV": 0.55, "jump_Å": 2.7, "through": "1 Si, 3 Ti", "top_eV": 2.04}, {"from": "2 Si, 4 Ti", "site_eV": 1.01, "jump_Å": 2.3, "through": "2 Si, 3 Ti", "top_eV": 1.98}, {"from": "1 Si, 5 Ti", "site_eV": 0.68, "jump_Å": 1.8, "through": "1 Si, 6 Ti", "top_eV": 1.79}, {"from": "2 Si, 5 Ti", "site_eV": 1.62, "jump_Å": 0.6, "through": "2 Si, 5 Ti", "top_eV": 1.89}, {"from": "2 Si, 5 Ti", "site_eV": 1.82, "jump_Å": 1.7, "through": "2 Si, 4 Ti", "top_eV": 2.16}, {"from": "3 Si, 5 Ti", "site_eV": 1.74, "jump_Å": 1.8, "through": "2 Si, 5 Ti", "rough_path's_top_eV": 1.79}, {"from": "3 Si, 4 Ti", "site_eV": 1.34, "jump_Å": 1.5, "through": "3 Si, 4 Ti", "top_eV": 1.5}, {"from": "2 Si, 5 Ti", "site_eV": 0.79, "jump_Å": 1.1, "saddle": "none on the potential"}, {"from": "3 Si, 5 Ti", "site_eV": 1.69, "jump_Å": 0.9, "through": "3 Si, 5 Ti", "top_eV": 1.56}, {"from": "3 Si, 5 Ti", "site_eV": 1.13, "jump_Å": 0.0, "through": "3 Si, 5 Ti", "top_eV": 1.22}, {"from": "3 Si, 5 Ti", "site_eV": 1.17, "jump_Å": 0.1, "through": "3 Si, 5 Ti", "top_eV": 1.03}, {"from": "3 Si, 5 Ti", "site_eV": 0.95, "jump_Å": 2.3, "through": "2 Si, 3 Ti", "top_eV": 2.32}, {"from": "2 Si, 5 Ti", "site_eV": 1.06, "jump_Å": 1.2, "saddle": "none on the potential"}, {"from": "3 Si, 4 Ti", "site_eV": 1.69, "jump_Å": 1.8, "through": "2 Si, 4 Ti", "top_eV": 2.08}, {"from": "2 Si, 4 Ti", "site_eV": 1.81, "jump_Å": 1.6, "through": "2 Si, 4 Ti", "top_eV": 2.01}, {"from": "3 Si, 5 Ti", "site_eV": 1.38, "jump_Å": 0.4, "saddle": "none on the potential"}, {"from": "3 Si, 4 Ti", "site_eV": 1.36, "jump_Å": 0.4, "through": "2 Si, 4 Ti", "top_eV": 1.4}, {"from": "2 Si, 4 Ti", "site_eV": 1.36, "jump_Å": 1.8, "through": "2 Si, 4 Ti", "top_eV": 2.09}, {"from": "2 Si, 4 Ti", "site_eV": 1.92, "jump_Å": 2.0, "through": "2 Si, 3 Ti", "top_eV": 1.98}, {"from": "3 Si, 5 Ti", "site_eV": 0.39, "jump_Å": 2.1, "through": "3 Si, 4 Ti", "top_eV": 1.96}, {"from": "2 Si, 4 Ti", "site_eV": 0.97, "jump_Å": 2.0, "through": "2 Si, 4 Ti", "top_eV": 1.5}]}}}, "cell 2": {"search": "On the potential, 220 starts, 100 shakes of the lower sites and 411 rough paths gave sites at 135 places over 1 Å apart, and 57 saddles. No saddles were found to join 3 of the paths that were refined, which count by their highest points. In its further search for the lowest site, 540 starts had the guest in a host atom's place, and that atom in a hole beside it.", "solution_energy_eV": {"r²SCAN": -0.68, "PBEsol": -0.68, "RPBE": -0.57}, "activation_energy_of_permeation_eV": {"r²SCAN": 1.51, "PBEsol": 1.56, "RPBE": 1.46}, "activation_energy_of_diffusion_eV": {"r²SCAN": 2.19, "PBEsol": 2.24, "RPBE": 2.03}, "r²SCAN": {"lowest_site": {"neighbours_Å": "Si 2.00, Si 2.04, Si 2.04, Ti 2.34, Ti 2.47, Ti 2.49, Ti 2.54, Ti 2.60, Ti 2.74", "charge_e": -2.05, "cell's_moment_μB": {"with_the_guest": 0.0, "glass_alone": 0.0}, "wavenumbers_per_cm": "352, 600, 643", "partial_volume_Å³": 2.9, "estimated_change_at_a_relaxed_volume_eV": -0.01, "host's_largest_move_Å": "Si 0.64", "without_the_guest": "the glass relaxes back", "atoms_near": "Si 0.26 -1.16 1.61; Si 0.62 1.84 0.62; Si -0.78 -0.58 -1.79; Ti 1.25 1.06 -1.68; Ti -1.97 -1.47 0.30; Ti 1.08 -2.10 -0.80; Ti -1.61 1.77 -0.87; Ti 2.52 -0.12 0.63; Ti -1.36 1.08 2.11"}, "highest_saddle": {"neighbours_Å": "Si 1.96, Ti 2.06, Ti 2.21, Ti 2.28, Ti 2.33", "charge_e": -1.76, "cell's_moment_μB": {"with_the_guest": 0.0, "glass_alone": 0.0}, "wavenumbers_per_cm": "273, 473, 740", "partial_volume_Å³": 9.7, "estimated_change_at_a_relaxed_volume_eV": -0.04, "host's_largest_move_Å": "Si 0.64", "without_the_guest": "the glass relaxes back", "atoms_near": "Si -1.13 -0.32 -1.56; Ti 0.45 -0.79 1.85; Ti 1.34 -1.52 -0.90; Ti 1.14 1.32 -1.47; Ti -1.81 1.41 0.42; Si 0.83 1.81 1.25; Ti -2.77 -1.19 0.57; Si -0.20 3.20 -0.36; Ti -0.51 -3.26 -0.27"}, "total_energies_over_the_lowest_site's_on_the_searches'_settings_eV": {"an_even_sample_of_the_places": [["3 Si, 5 Ti", 0.49], ["2 Si, 5 Ti", 0.94], ["4 Si, 4 Ti", 1.11], ["2 Si, 6 Ti", 1.08], ["4 Si, 4 Ti", 1.54], ["1 Si, 6 Ti", 1.74], ["3 Si, 4 Ti", 1.7], ["3 Si, 4 Ti", 1.96], ["3 Si, 4 Ti", 2.18], ["3 Si, 3 Ti", 2.65]], "one_period_of_the_chain": [{"from": "2 Si, 4 Ti", "site_eV": 1.75, "jump_Å": 1.6, "through": "2 Si, 4 Ti", "converged_saddle_eV": 2.17}, {"from": "1 Si, 6 Ti", "site_eV": 1.74, "jump_Å": 0.9, "through": "1 Si, 5 Ti", "top_eV": 1.92}, {"from": "3 Si, 5 Ti", "site_eV": 1.77, "jump_Å": 1.9, "through": "2 Si, 3 Ti", "top_eV": 2.22}, {"from": "3 Si, 4 Ti", "site_eV": 1.54, "jump_Å": 1.0, "through": "2 Si, 5 Ti", "top_eV": 1.7}, {"from": "2 Si, 6 Ti", "site_eV": 1.53, "jump_Å": 1.8, "through": "2 Si, 5 Ti", "top_eV": 1.54}, {"from": "4 Si, 4 Ti", "site_eV": 1.23, "jump_Å": 1.7, "through": "2 Si, 5 Ti", "top_eV": 1.41}, {"from": "2 Si, 4 Ti", "site_eV": 1.33, "jump_Å": 1.8, "through": "2 Si, 4 Ti", "top_eV": 2.27}, {"from": "2 Si, 4 Ti", "site_eV": 2.11, "jump_Å": 1.3, "through": "2 Si, 4 Ti", "rough_path's_top_eV": 2.11}, {"from": "2 Si, 4 Ti", "site_eV": 0.97, "jump_Å": 0.6, "through": "2 Si, 4 Ti", "top_eV": 1.19}, {"from": "2 Si, 5 Ti", "site_eV": 1.23, "jump_Å": 1.8, "through": "2 Si, 3 Ti", "top_eV": 1.95}, {"from": "3 Si, 4 Ti", "site_eV": 0.61, "jump_Å": 1.5, "through": "2 Si, 3 Ti", "top_eV": 1.68}, {"from": "4 Si, 3 Ti", "site_eV": 1.55, "jump_Å": 0.4, "through": "3 Si, 3 Ti", "top_eV": 1.84}, {"from": "3 Si, 3 Ti", "site_eV": 1.87, "jump_Å": 2.0, "through": "2 Si, 3 Ti", "top_eV": 2.14}, {"from": "3 Si, 6 Ti", "site_eV": 0.65, "jump_Å": 1.2, "through": "2 Si, 4 Ti", "top_eV": 0.99}, {"from": "3 Si, 4 Ti", "site_eV": 0.65, "jump_Å": 2.5, "through": "2 Si, 5 Ti", "rough_path's_top_eV": 1.45}, {"from": "3 Si, 4 Ti", "site_eV": 0.8, "jump_Å": 0.2, "through": "3 Si, 3 Ti", "top_eV": 1.11}, {"from": "3 Si, 3 Ti", "site_eV": 1.07, "jump_Å": 1.2, "through": "2 Si, 3 Ti", "top_eV": 1.19}, {"from": "3 Si, 5 Ti", "site_eV": 0.28, "jump_Å": 2.1, "through": "3 Si, 4 Ti", "top_eV": 1.75}, {"from": "3 Si, 4 Ti", "site_eV": 1.08, "jump_Å": 0.1, "saddle": "none on the potential"}, {"from": "3 Si, 4 Ti", "site_eV": 1.04, "jump_Å": 0.4, "through": "3 Si, 4 Ti", "top_eV": 1.22}, {"from": "2 Si, 4 Ti", "site_eV": 1.05, "jump_Å": 2.5, "through": "3 Si, 2 Ti", "top_eV": 1.87}, {"from": "2 Si, 5 Ti", "site_eV": 0.51, "jump_Å": 1.9, "through": "1 Si, 4 Ti", "top_eV": 1.96}]}}}, "cell 3": {"search": "On the potential, 220 starts, 100 shakes of the lower sites and 399 rough paths gave sites at 137 places over 1 Å apart, and 67 saddles. No saddles were found to join 11 of the paths that were refined, which count by their highest points. In its further search for the lowest site, 540 starts had the guest in a host atom's place, and that atom in a hole beside it.", "solution_energy_eV": {"r²SCAN": -0.8, "PBEsol": -0.9, "RPBE": -0.69}, "activation_energy_of_permeation_eV": {"r²SCAN": 1.24, "PBEsol": 1.24, "RPBE": 1.11}, "activation_energy_of_diffusion_eV": {"r²SCAN": 2.04, "PBEsol": 2.14, "RPBE": 1.8}, "r²SCAN": {"lowest_site": {"neighbours_Å": "Si 2.11, Si 2.15, Si 2.19, Ti 2.30, Ti 2.32, Si 2.37, Ti 2.39, Ti 2.47, Ti 2.77", "charge_e": -1.68, "cell's_moment_μB": {"with_the_guest": 0.0, "glass_alone": 0.0}, "wavenumbers_per_cm": "376, 463, 605", "partial_volume_Å³": 0.9, "estimated_change_at_a_relaxed_volume_eV": 0.0, "host's_largest_move_Å": "Si 0.19", "without_the_guest": "the glass relaxes back", "atoms_near": "Si -1.79 1.06 -0.36; Si 0.20 -1.25 -1.74; Si 1.48 0.31 1.59; Ti -1.09 0.07 2.02; Ti 0.82 -2.03 0.74; Si 0.33 1.46 -1.84; Ti 2.24 0.08 -0.83; Ti 0.40 2.36 0.62; Ti -2.30 -1.44 -0.58"}, "highest_saddle": {"neighbours_Å": "Si 1.97, Si 1.98, Ti 2.14, Ti 2.15, Ti 2.45", "charge_e": -1.89, "cell's_moment_μB": {"with_the_guest": 0.0, "glass_alone": 0.0}, "wavenumbers_per_cm": "111, 598, 766", "partial_volume_Å³": 11.8, "estimated_change_at_a_relaxed_volume_eV": -0.06, "host's_largest_move_Å": "Ti 0.99", "without_the_guest": "the glass relaxes back", "atoms_near": "Si -1.39 0.64 1.25; Si 0.76 -0.30 -1.80; Ti -0.42 1.90 -0.90; Ti 0.97 -1.90 0.29; Ti 2.27 0.92 -0.07; Ti -1.56 -1.40 -1.86; Si 0.26 -0.95 2.81; Si -2.75 0.67 -0.98; Si 2.35 -0.21 2.24; Ti -2.95 -1.39 0.57"}, "total_energies_over_the_lowest_site's_on_the_searches'_settings_eV": {"an_even_sample_of_the_places": [["3 Si, 5 Ti", 0.52], ["2 Si, 6 Ti", 0.93], ["2 Si, 5 Ti", 1.31], ["3 Si, 4 Ti", 1.35], ["4 Si, 5 Ti", 1.76], ["2 Si, 4 Ti", 1.95], ["2 Si, 4 Ti", 1.85], ["1 Si, 7 Ti", 1.86], ["3 Si, 3 Ti", 2.23], ["2 Si, 3 Ti", 2.8]], "one_period_of_the_chain": [{"from": "2 Si, 4 Ti", "site_eV": 1.27, "jump_Å": 2.6, "through": "2 Si, 4 Ti", "converged_saddle_eV": 2.0}, {"from": "2 Si, 4 Ti", "site_eV": 1.1, "jump_Å": 2.0, "through": "2 Si, 4 Ti", "top_eV": 1.9}, {"from": "2 Si, 4 Ti", "site_eV": 1.23, "jump_Å": 1.5, "through": "3 Si, 4 Ti", "top_eV": 1.47}, {"from": "3 Si, 4 Ti", "site_eV": 1.47, "jump_Å": 1.5, "saddle": "none on the potential"}, {"from": "3 Si, 5 Ti", "site_eV": 0.16, "jump_Å": 1.6, "saddle": "none on the potential"}, {"from": "2 Si, 4 Ti", "site_eV": 1.15, "jump_Å": 0.8, "through": "3 Si, 3 Ti", "top_eV": 1.32}, {"from": "3 Si, 4 Ti", "site_eV": 1.31, "jump_Å": 1.2, "through": "2 Si, 4 Ti", "rough_path's_top_eV": 1.43}, {"from": "3 Si, 6 Ti", "site_eV": 1.18, "jump_Å": 0.0, "saddle": "none on the potential"}, {"from": "3 Si, 6 Ti", "site_eV": 1.12, "jump_Å": 0.3, "through": "2 Si, 6 Ti", "top_eV": 1.11}, {"from": "2 Si, 6 Ti", "site_eV": 1.13, "jump_Å": 1.4, "saddle": "none on the potential"}, {"from": "3 Si, 3 Ti", "site_eV": 1.67, "jump_Å": 1.3, "through": "2 Si, 4 Ti", "top_eV": 1.89}, {"from": "2 Si, 3 Ti", "site_eV": 1.85, "jump_Å": 2.0, "through": "2 Si, 3 Ti", "top_eV": 1.95}, {"from": "3 Si, 4 Ti", "site_eV": 0.26, "jump_Å": 1.0, "through": "2 Si, 5 Ti", "top_eV": 1.07}, {"from": "2 Si, 6 Ti", "site_eV": 0.93, "jump_Å": 0.8, "through": "2 Si, 4 Ti", "top_eV": 0.87}, {"from": "2 Si, 4 Ti", "site_eV": 0.92, "jump_Å": 0.6, "through": "2 Si, 4 Ti", "top_eV": 1.31}, {"from": "2 Si, 5 Ti", "site_eV": 1.2, "jump_Å": 0.7, "through": "1 Si, 5 Ti", "top_eV": 1.22}, {"from": "2 Si, 4 Ti", "site_eV": 1.16, "jump_Å": 1.2, "through": "2 Si, 4 Ti", "top_eV": 1.1}, {"from": "3 Si, 4 Ti", "site_eV": 1.15, "jump_Å": 2.5, "through": "3 Si, 3 Ti", "top_eV": 2.0}, {"from": "1 Si, 5 Ti", "site_eV": 1.58, "jump_Å": 2.2, "through": "1 Si, 4 Ti", "top_eV": 1.77}, {"from": "2 Si, 5 Ti", "site_eV": 0.29, "jump_Å": 2.0, "through": "2 Si, 3 Ti", "top_eV": 1.92}, {"from": "3 Si, 4 Ti", "site_eV": 1.37, "jump_Å": 0.5, "through": "2 Si, 4 Ti", "top_eV": 1.33}, {"from": "3 Si, 4 Ti", "site_eV": 1.24, "jump_Å": 2.1, "through": "2 Si, 3 Ti", "top_eV": 1.93}, {"from": "2 Si, 4 Ti", "site_eV": 1.26, "jump_Å": 0.1, "through": "2 Si, 4 Ti", "top_eV": 1.25}]}}}}, "doubts": ["Some of these results are doubtful; see the notes after them."], "notes_on_the_results": {"doubts": ["In cell 2, a site of the chain moved over 1 Å from all its sites when DFT relaxed it, so the chain may not join there as it does on the potential."]}, "run_times": ["r²SCAN relaxation of the glass alone, in VASP, 3 runs (108 atoms): 544 to 946 s each on 16 vCPUs (AMD EPYC).", "a map of the guest's sites and hops on the learned potential PET-MAD-S 1.6, 3 runs (109 atoms): 4,324 to 6,145 s each on 32 vCPUs (AMD EPYC).", "r²SCAN single points, relaxations and vibrations at the guest's sites, in VASP, 6 runs (109 atoms): 662 to 4,543 s each on 32 vCPUs (AMD EPYC, Intel Xeon).", "final r²SCAN single point without spin, in VASP, 9 runs (108 to 109 atoms): 901 to 1,838 s each on 32 vCPUs (AMD EPYC, Intel Xeon).", "final r²SCAN single point with spin, in VASP, 3 runs (108 atoms): 2,447 to 4,019 s each on 32 vCPUs (AMD EPYC, Intel Xeon).", "r²SCAN single points with and without spin, in VASP, 6 runs (109 atoms): 714 to 1,170 s each on 16 vCPUs (AMD EPYC, Intel Xeon).", "final PBEsol single point without spin, in VASP, 9 runs (108 to 109 atoms): 352 to 480 s each on 32 vCPUs (AMD EPYC, Intel Xeon).", "final RPBE single point without spin, in VASP, 9 runs (108 to 109 atoms): 338 to 601 s each on 32 vCPUs (AMD EPYC, Intel Xeon).", "r²SCAN relaxation of the glass with its guest taken out, in VASP, 6 runs (108 atoms): 759 to 1,181 s each on 16 vCPUs (AMD EPYC, Intel Xeon).", "r²SCAN single points, saddles and vibrations along the guest's chains of hops, in VASP, 3 runs (109 atoms): 8,952 to 15,358 s each on 32 vCPUs (AMD EPYC).", "the guest in the host's atoms' places, on the learned potential PET-MAD-S 1.6, 3 runs (109 atoms): 700 to 766 s each on 32 vCPUs (AMD EPYC, Intel Xeon).", "r²SCAN single points of the guest's gas or crystal, in VASP (12 atoms): 258 s on 16 vCPUs (AMD EPYC).", "PBEsol single points of the guest's gas or crystal, in VASP (12 atoms): 180 s on 16 vCPUs (AMD EPYC).", "RPBE single points of the guest's gas or crystal, in VASP (12 atoms): 163 s on 16 vCPUs (AMD EPYC)."]}